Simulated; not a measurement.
{"formula": "Y2MgPt3Ge4", "space_group": "P-4m2", "property": "relaxed structure and formation energy", "method": {"name": "r²SCAN", "program": "our DFT code", "known_error": "On alloys and other crystals with few anions or none in our tests, it missed measured formation enthalpies by 0.05 eV per atom and volumes by 1.5% on average. Its competing phases and elements may have used any of our builds. Put on one zero, their energies agreed within 0.13 meV per atom in nine of ten, but about one magnetic run in fifty ended in another state."}, "notes": ["A learned potential took the relaxation's first steps, and DFT finished it. No distortion of lower symmetry was looked for, except any that an order of spins or orbitals brings, so the crystal may be unstable against one.", "The values with spin–orbit coupling rest on a further run, with no atom moved. All the others leave it out. In our tests on six compounds, our DFT code and VASP differed by 0.01 eV per atom on average in the coupling's effect on the formation energy.", "The hull is built from a list of measured and predicted phases of these elements, in the same method. Most of those were relaxed by a learned potential and then loosely by DFT, which in a few left the potential's cell as it was.", "In our tests the cohesive energies of 22 transition metals missed by 0.4 eV per atom on average, and a compound carries its elements' errors in proportion.", "The states at the Fermi level are averaged over about 0.1 eV.", "A label such as Pt1 counts that element's sites, in the structure's order.", "The formation energy is relative to hcp Y (ferromagnetic in r²SCAN, unlike the real metal; the moments lower that metal by about 40 meV per Y atom), hcp Mg, fcc Pt and diamond Ge.", "Our list of phases has no other structure of this formula, so none was compared."], "structure": {"cell": {"a": 4.108, "c": 11.079}, "sites": [["Y", "2g", 0, 0.5, 0.2471], ["Mg", "1a", 0, 0, 0], ["Pt", "1b", 0.5, 0.5, 0], ["Pt", "2g", 0, 0.5, 0.6329], ["Ge", "1c", 0.5, 0.5, 0.5], ["Ge", "1d", 0, 0, 0.5], ["Ge", "2g", 0, 0.5, 0.8531]], "relaxed_in": "r²SCAN", "before_relaxation": {"source": "a calculated one from the Alexandria database", "space_group": "P-4m2", "cell": {"a": 4.152, "c": 11.11}, "sites": [["Y", "2g", 0, 0.5, 0.2474], ["Mg", "1a", 0, 0, 0], ["Pt", "1b", 0.5, 0.5, 0], ["Pt", "2g", 0, 0.5, 0.6317], ["Ge", "1c", 0.5, 0.5, 0.5], ["Ge", "1d", 0, 0, 0.5], ["Ge", "2g", 0, 0.5, 0.8528]]}}, "values": {"formation_energy_eV_per_atom": -0.891, "energy_above_hull_meV_per_atom": 49, "cohesive_energy_eV_per_atom": 5.14, "band_gap_eV": 0.0, "states_at_fermi_level_per_eV_per_atom": 0.3, "unenhanced_sommerfeld_coefficient_mJ_per_K2_per_mol_of_atoms": 0.7, "density_g_per_cm3": 9.57, "volume_Å3_per_atom": 18.7, "magnetic_order": "none", "formation_energy_with_spin_orbit_eV_per_atom": -0.879, "band_gap_with_spin_orbit_eV": 0.0, "states_at_fermi_level_with_spin_orbit_per_eV_per_atom": 0.3, "dimensions_of_bonding": 3, "is_polar": false, "nearest_neighbours_Å": {"Pt–Ge": 2.44, "Mg–Ge": 2.62, "Y–Ge": 3.11}, "neighbours": {"Y": "8 Ge (4 at 3.11 and 4 at 3.47 Å), 6 Pt (4 at 3.19 and 2 at 3.42 Å) and 2 Mg at 3.42 Å", "Mg": "4 Ge at 2.62 Å, 4 Pt at 2.91 Å and 4 Y at 3.42 Å", "Pt1": "4 Ge at 2.62 Å, 4 Mg at 2.91 Å and 4 Y at 3.42 Å", "Pt2": "5 Ge (1 at 2.44 and 4 at 2.53 Å) and 4 Y at 3.19 Å", "Ge1 and Ge2": "4 Pt at 2.53 Å, 4 Ge at 2.91 Å and 4 Y at 3.47 Å [distorted cuboctahedron]", "Ge3": "3 Pt (1 at 2.44 and 2 at 2.62 Å), 2 Mg at 2.62 Å and 4 Y at 3.11 Å"}, "lowest_mixture_of_other_formulas": [{"formula": "YPtGe2", "space_group": "Immm", "share_of_atoms": 0.4, "formation_energy_eV_per_atom": -0.937, "structure_is_from": "the Materials Project"}, {"formula": "MgPtGe", "space_group": "P-62c", "share_of_atoms": 0.3, "formation_energy_eV_per_atom": -0.65, "structure_is_from": "our own calculations"}, {"formula": "YPtGe", "space_group": "Pmmn", "share_of_atoms": 0.3, "formation_energy_eV_per_atom": -1.237, "structure_is_by_analogy": true}], "energy_above_that_mixture_meV_per_atom": 49}, "notes_on_the_results": {"notes": ["No lower state came from starting with parallel spins."]}, "run_times": {"relaxation_and_ground_state": ["The learned potential PET-MAD, first guess at the structure, which DFT may not use (10 atoms): 15 s on 4 vCPUs (AMD EPYC).", "Our DFT code, r²SCAN single point, 5 runs (10 atoms): from 14 s (196 k-points, light settings) to 24 s (432 k-points) on 4 vCPUs (AMD EPYC), summing to 97 s.", "Our DFT code, r²SCAN relaxation (10 atoms, 196 k-points, 5 steps): 25 s on 4 vCPUs (AMD EPYC).", "Our DFT code, r²SCAN single point with band energies (10 atoms, 256 k-points, bands at 115 k-points): 12 s on 16 vCPUs (AMD EPYC).", "Our DFT code, r²SCAN single point with density of states (10 atoms, 147 k-points, 1,176-point k-mesh for the density of states): 32 s on 4 vCPUs (AMD EPYC).", "Our DFT code, r²SCAN+SOC single point with density of states (10 atoms, 147 k-points, 1,176-point k-mesh for the density of states): 33 s on 16 vCPUs (AMD EPYC).", "Together these used 23 vCPU-minutes."]}}